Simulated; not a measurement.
{"formula": "Ba9S2Br14", "space_group": "P-3", "property": "Bader charges", "method": {"name": "r²SCAN+rVV10, with Bader's analysis of the density", "program": "our DFT code", "known_error": "In our tests on over 100 crystals, our DFT code's and VASP's mean charges of an element differed by 0.01 e in the median, and by about 0.3 e at most, in perchlorates, where our DFT code's match a calculation with all the electrons."}, "notes": ["Sites are numbered by element in the order of the structure's list, and are given only where an element's atoms differ by 0.05 e or more.", "A Bader charge is not an oxidation state: in a salt it's usually smaller, and in an alloy it also counts how the atoms share the space.", "Our own script averages the atoms' charges, and gives any maximum of the density on a bond between two like atoms of a non-metal or metalloid to those atoms.", "The remaining notes are on the crystal's structure and ground state.", "The gap of a halide in r²SCAN+rVV10 is typically 25 to 35% too narrow, by our tests."], "structure": {"cell": {"a": 9.37, "c": 12.932}, "sites": [["Ba", "1a", 0, 0, 0], ["Ba", "2d", "1/3", "2/3", 0.0321], ["Ba", "6g", 0.0599, 0.3536, 0.3406], ["S", "2d", "1/3", "2/3", 0.2602], ["Br", "2c", 0, 0, 0.2558], ["Br", "6g", 0.0323, 0.6795, 0.9084], ["Br", "6g", 0.0695, 0.3868, 0.5951]], "relaxed_in": "r²SCAN+rVV10", "starting_structure": "a calculated one from the Alexandria database"}, "values": {"mean_charges_e": {"Ba": 1.55, "S": -1.4, "Br": -0.8}, "charges_of_unlike_sites_e": {"Ba1": 1.6, "Ba2": 1.56, "Ba3": 1.55}, "mean_basin_volumes_Å3": {"Ba": 28.3, "S": 38.5, "Br": 42.3}}, "ground_state": {"method": "r²SCAN+rVV10", "program": "our DFT code", "energy_above_hull_meV_per_atom": 58, "magnetic_order": "none"}, "notes_on_the_results": {"notes": ["The basins leave out 6% of the cell, where the density is under 0.001 electrons per bohr³."]}, "run_times": {"this_property": ["Our DFT code, r²SCAN+rVV10 single point with Bader charges (25 atoms, 48 k-points): 25 s on 16 vCPUs (Intel Xeon)."]}}